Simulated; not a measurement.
{"formula": "Na3Mn2PaTe6", "space_group": "C2/m", "property": "band gap", "method": {"name": "HSE06, without phonons or spin–orbit coupling", "program": "dft", "known_error": "In our tests on eight chalcogenides of divalent manganese, HSE06 missed the measured gap by 0.3 eV on average, and was about 1 eV too narrow in the one oxide."}, "notes": ["HSE06 with spin–orbit coupling isn't set up here for magnets.", "Spin–orbit coupling, which is left out, may change this gap.", "Coordinates of k are in the reciprocal axes of the conventional cell.", "The remaining notes are on the crystal's structure and ground state.", "Few compounds of Pa have been made, so a missing competing phase is likelier than usual.", "r²SCAN+rVV10 can choose the wrong magnetic order, or give one to a crystal that really has none."], "structure": {"cell": {"a": 7.346, "b": 12.708, "c": 7.816, "beta": 108.27}, "sites": [["Na", "2a", 0, 0, 0], ["Na", "4g", 0, 0.337, 0], ["Mn", "4h", 0, 0.1674, 0.5], ["Pa", "2d", 0, 0.5, 0.5], ["Te", "4i", 0.2329, 0, 0.7231], ["Te", "8j", 0.2452, 0.3295, 0.7253]], "relaxed_in": "r²SCAN+rVV10", "starting_structure": "a calculated one from the Alexandria database"}, "values": {"band_gap_eV": 1.73, "gap_type": "indirect", "valence_top_at": "zone-boundary point k = (0, 1, 0)", "conduction_bottom_at": "zone-boundary point k = (0, 1, 0.5)", "least_direct_gap_eV": 1.81, "least_direct_gap_at": "zone-boundary point k = (0, 1, 0)", "band_gap_with_spin_orbit_eV": null}, "ground_state": {"method": "r²SCAN+rVV10", "program": "dft", "energy_above_hull_meV_per_atom": 8, "band_gap_eV": 0.91, "band_gap_with_spin_orbit_eV": 0.76, "magnetic_order": "antiferromagnetic"}, "run_times": {"this_property": ["HSE06 single point with band energies (12 atoms, 3×3×3 k-mesh, bands at 8 k-points, spin-polarised): 7.0 min on 16 vCPUs (Intel Xeon)."]}}